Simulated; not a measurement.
{"formula": "SrCaPd2", "space_group": "Fm-3m", "property": "plasma frequency and Fermi velocity", "method": {"name": "r²SCAN", "program": "The DFT code and BoltzTraP2 26.3.1", "known_error": "In our tests on 28 metals, its plasma frequencies missed the measured ones by 13% in the median and were mostly too high, most of all in the magnets Fe and FeSn, at 1.7 and 2.6 times the measured."}, "notes": ["BoltzTraP2 interpolated the bands from 84 irreducible k-points. The sums over the Fermi surface are at 300 K, without spin–orbit coupling. The plasma frequency is Drude's, unscreened. All electrons are taken to have one mean free path λ, which isn't calculated. Correlations that make electrons heavier are left out."], "structure": {"cell": {"a": 7.219}, "sites": [["Sr", "4a", 0, 0, 0], ["Ca", "4b", 0.5, 0.5, 0.5], ["Pd", "8c", 0.25, 0.25, 0.25]], "relaxed_in": "r²SCAN", "starting_structure": "a calculated one from the Alexandria database"}, "values": {"plasma_frequency_eV": 3.92, "rms_fermi_velocity_1e5_m_per_s": 6.36, "resistivity_times_mean_free_path_1e-16_ohm_m2": 23.1}, "ground_state": {"method": "r²SCAN", "program": "dft", "energy_above_hull_meV_per_atom": 70, "magnetic_order": "none"}, "notes_on_the_results": {"notes": ["On their own k-mesh, these sums have 0.34 states per eV and atom at the Fermi level.", "The remaining notes are on the crystal's structure and ground state.", "Another structure of this formula, one from Alexandria in space group Amm2, lies 54 meV per atom below the crystal."]}, "run_times": {"this_property": ["r²SCAN single point with band energies, 3 runs (4 atoms, 8×8×8 k-mesh): from 7 s (bands at 35 k-points) to 24 s (bands at 320 k-points) on 4 vCPUs (Intel Xeon), summing to 42 s.", "BoltzTraP2, band interpolation and Boltzmann transport, 2 runs (4 atoms): 8 s (3 bands, 35 irreducible k-points) and 13 s (4 bands, 84 irreducible k-points) on 4 vCPUs (AMD EPYC).", "Together these used 4.2 vCPU-minutes."]}}